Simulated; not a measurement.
{"formula": "TiV2Ga", "space_group": "Cmcm", "property": "electric field gradients and quadrupole couplings", "method": {"name": "r²SCAN", "program": "our DFT code", "known_error": "In our tests on 74 crystals, none a known magnet or with a U, 83 quadrupole couplings lay typically 10% from the measured ones, but small ones can be far off, and in four salts with nearly degenerate d orbitals Fe's Mössbauer splittings were mostly 1.6 to 3 times too large."}, "notes": ["The gradients are for atoms at rest. Vzz is the tensor's principal value of largest size. A coupling is the size of eQVzz/h, for the isotope's tabulated quadrupole moment Q (Stone, IAEA, INDC(NDS)-0833, 2021). A site's number counts its element's sites in the structure's order.", "The gradients are those of the magnetic state, whose order, uneven filling of the orbitals or slight distortion can give a site a gradient or an asymmetry that the structure's symmetry forbids. Where it makes a site's atoms differ, the largest is given. An NQR line leaves out the hyperfine field of that order, which would split it."], "caution": "Some of these results are doubtful; see the notes after them.", "structure": {"cell": {"a": 3.165, "b": 18.548, "c": 4.027}, "sites": [["Ti", "4c", 0, 0.1948, 0.25], ["V", "4c", 0, 0.5618, 0.25], ["V", "4c", 0, 0.9504, 0.25], ["Ga", "4c", 0, 0.3394, 0.25]], "relaxed_in": "r²SCAN", "starting_structure": "a calculated one from the Alexandria database"}, "values": {"sites": {"Ti": {"Vzz_1e21_V_per_m2": 3.03, "asymmetry": 0.36, "isotope": "49Ti", "quadrupole_coupling_size_MHz": 18.1, "highest_NQR_line_MHz": 3.83}, "V1": {"Vzz_1e21_V_per_m2": -1.5, "asymmetry": 0.29, "isotope": "51V", "quadrupole_coupling_size_MHz": 1.89, "highest_NQR_line_MHz": 0.402}, "V2": {"Vzz_1e21_V_per_m2": -0.17, "asymmetry": 0.88, "isotope": "51V", "quadrupole_coupling_size_MHz": 0.215, "highest_NQR_line_MHz": 0.042}, "Ga": {"Vzz_1e21_V_per_m2": 7.39, "asymmetry": 0.01, "Vzz_axis": "along a", "isotope": "69Ga", "quadrupole_coupling_size_MHz": 30.6, "highest_NQR_line_MHz": 15.3}}}, "ground_state": {"method": "r²SCAN", "program": "our DFT code", "energy_above_hull_meV_per_atom": 53, "magnetic_order": "antiferromagnetic"}, "repeats": [{"of": "a calculation of field gradients", "report": ["Electric field gradients at Ga, by VASP in r²SCAN, for the crystal at rest. Vzz is the tensor's principal value of largest size, in 10²¹ V/m², and η its asymmetry. C_Q is the size of eQVzz/h, for ⁶⁹Ga, which has spin 3/2 and Q = +171 mb. Every atom is held where it was in our DFT code's calculation of the field gradients.", "Ga: Vzz = +6.94 along a and η = 0.02, so ⁶⁹Ga has C_Q = 28.7 MHz and its NQR line at 14.4 MHz.", "Vzz at other sites: Ti +3.09, V1 −1.58, V2 −0.31.", "In our tests in r²SCAN, gradients of over 10²¹ V/m² differed between the two codes by 2.5% in the median, and by 14% or more at one site in ten.", "The number of sites follows from the structure, which the repeat holds, so it isn't checked."]}], "notes_on_the_results": {"notes": ["By Löwdin's projections, Ga's p orbital along the axis of Vzz holds 0.81 electrons, and the two across it 1.01 each on average. These counts move charge from anions to cations, so they compare only between sites with like neighbours, and to about 0.03 electron. In our tests an imbalance of under 0.2 electron followed the gradient poorly.", "At Ti, V1 and V2, a coarser mesh of k-points may change the gradient by up to a quarter, or by 0.04 × 10²¹ V/m² where it is small.", "Where the asymmetry is near 1, Vzz's sign and axis say little.", "The remaining notes are on the crystal's structure and ground state.", "DFT often gives a metal weak moments that the real one lacks, so this one's may not be real.", "In its magnetic order, a distortion shifts atoms by up to 0.01 Å, which is averaged out in the structure that is given."]}, "run_times": {"this_property": ["Our DFT code, r²SCAN single point with electric field gradients, 2 runs (16 atoms, spin-polarised): 2.1 min (420 k-points) and 4.3 min (858 k-points) on 16 vCPUs (AMD EPYC).", "Our DFT code, r²SCAN single point (16 atoms, 400 k-points, spin-polarised): 2.6 min on 16 vCPUs (AMD EPYC).", "Together these used 2.4 vCPU-hours."]}}